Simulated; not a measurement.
{"formula": "KNa3H4", "space_group": "I4/mmm", "property": "refractive index and optical absorption", "method": {"name": "r²SCAN by independent particles, moved to HSE06's gap, without excitons, local fields, phonons or spin–orbit coupling", "program": "dft", "known_error": "In our tests on 54 crystals with direct gaps over 1.2 eV, it missed the refractive index measured below the gap by 3% on average, while Abbe numbers were about a quarter too high, and absorption near the edge was often only half the measured."}, "notes": ["Coordinates of k are in the reciprocal axes of the conventional cell.", "The remaining notes are on the crystal's structure and ground state.", "The gap in r²SCAN is typically 20 to 30% too narrow, by our tests."], "structure": {"cell": {"a": 5.105, "c": 9.947}, "sites": [["K", "2a", 0, 0, 0], ["Na", "2b", 0, 0, 0.5], ["Na", "4d", 0, 0.5, 0.25], ["H", "4c", 0, 0.5, 0], ["H", "4e", 0, 0, 0.2687]], "relaxed_in": "r²SCAN", "starting_structure": "a calculated one from the Alexandria database"}, "values": {"refractive_index_at_long_wavelengths": 1.64, "electronic_permittivity": 2.69, "refractive_index_at_589_nm": 1.69, "refractive_index_at_589_nm_by_polarisation": {"across c": 1.7, "along c": 1.68}, "birefringence_at_long_wavelengths": 0.012, "birefringence_at_589_nm": 0.014, "abbe_number": 18, "onset_of_direct_absorption_at_1_per_μm_eV": 4.55, "onset_above_band_gap_eV": 0.53, "onset_of_direct_absorption_at_10_per_μm_eV": 4.94, "direct_absorption_at_589_nm_per_μm": 0, "efficiency_of_an_ideal_solar_cell_0.5_μm_thick_by_direct_absorption_percent": 0.0}, "ground_state": {"method": "r²SCAN", "program": "dft", "energy_above_hull_meV_per_atom": 42, "magnetic_order": "none"}, "notes_on_the_results": {"notes": ["Every transition is moved up by 0.56 eV, which makes the least direct gap 4.53 eV, as in HSE06. The band gap in HSE06 is 4.03 eV, and without phonons nothing is absorbed between the two.", "The transition across r²SCAN's least direct gap, at the zone-boundary point k = (0.5, 0.5, 0), is allowed: its Kane energy 2|p|²/m is 1.31 eV, as a mean over polarisations (0.00 across c and 3.9 along c).", "Some polarisation reaches 1 per μm at 4.53 eV, and at 4.78 eV all of them do, a spread of 0.24 eV. By axis, it is first reached at 4.78 eV across c and 4.53 eV along c.", "Up to 12 eV, the mean ε₂, smoothed by 0.1 eV, has peaks of 6.8 at 6.1 eV and 1.4 at 9.5 eV.", "The onsets share the error of HSE06's gap. In our tests on crystals other than halides to which it gave 4 to 6 eV, HSE06 missed 14 measured band gaps by 0.4 eV on average, nearly always too narrow, and 28 edges of absorption by as much, either way."]}, "run_times": {"this_property": ["HSE06 single point with band energies (8 atoms, 75 k-points, bands at 5 k-points): 11 s on 16 vCPUs (Intel Xeon).", "r²SCAN single point with independent-particle optics (8 atoms, 128 k-points, 48 bands, k·p interpolation between the k-points): 31 s on 4 vCPUs (Intel Xeon).", "r²SCAN single point with independent-particle optics (8 atoms, 128 k-points, 1 k-point for the optics, 16 empty bands): 9 s on 4 vCPUs (Intel Xeon).", "Together these used 5.6 vCPU-minutes."]}}